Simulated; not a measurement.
{"material": "amorphous As₂₄Sn₁₀Se₆₆", "family": "selector and phase-change alloys", "design": {"base": "Se", "second": "As", "second_percent": 24, "third": "Sn", "third_percent": 10, "fourth": null, "fourth_percent": 0}, "nominal_atomic_percent": {"As": 24.0, "Se": 66.0, "Sn": 10.0}, "method": "One cell of this glass, which learned potentials quenched from the melt and DFT then relaxed. One cell's values scatter about the glass's. The melts were cooled under a load, which was chosen to bring six trial glasses near their measured densities. So fast a quench leaves more disorder than a real glass has, and the composition may really crystallise or unmix. VASP then calculated the cells in r²SCAN+rVV10 at one k-point, without spin. A cell counts as relaxed if no force is over 0.15 eV/Å. A learned potential proposes how the ions follow a strain or a field, and directions in which it slides are pinned. That can leave one cell's modulus a fifth too high. The moduli are Voigt's averages, an upper bound. Neighbours are counted within 0.4 Å of the sum of their covalent radii but not across four-membered rings, and their means are over the atoms. The mean bond length averages each kind of bond's median. The formation energy is from the elements' crystals and molecules, whose runs had their own cutoff and k-meshes, with no correction. The electrons' responses are plain r²SCAN's. The spectrum is of independent electrons on a finer mesh, with the empty bands raised by HSE06's shift. Tauc's line is fitted where α is 100,000 to 400,000 per cm. The index is at 1550 nm, from that spectrum alone. The index leaves out the defects' absorption, below the Tauc gap or under 0.25 eV in r²SCAN. A nearly gapless cell's index can be a fifth from the others'.", "check_against_measurements": {"summary": "Against measurements on chalcogenide films and glasses, this method's mean error, and its root-mean-square error in a change, were: density 3% low and 4% (32 cases, and 1 with no value); Young's modulus 14% low and 20% (32 cases); index 7% high and 11% (18 cases); dielectric constant κ 4% high and 24% (8 cases, and 2 with no value); Tauc gap 22% low and 29% (27 cases). Over amorphous materials of all sorts, they were 1% high and 2% for 50 bond lengths, and 1% high and 13% for 53 coordination numbers. Between like materials the Tauc gap did no better than predicting no change. There were too few cases to judge dielectric constant κ. No formation energy or thermal conductivity was compared.", "properties": {"density": {"bar": "met", "least_change_taken_as_resolved": "10%"}, "Young's modulus": {"bar": "missed, with an error in a change of 20%, against a bar of 13% and 44% for predicting no change", "least_change_taken_as_resolved": "22%"}, "refractive index": {"bar": "missed, with an error in a change of 11%, against a bar of 3.5% and 22% for predicting no change", "least_change_taken_as_resolved": "13%"}, "mean bond length": {"bar": "missed, with an error in a change of 2.7% among films, against a bar of 2% and 22% for predicting no change", "least_change_taken_as_resolved": "4%"}, "mean coordination number": {"bar": "missed, with an error in a change of 13% (15% among films), against a bar of 10% and 69% for predicting no change", "least_change_taken_as_resolved": "17%"}}, "failed": {"Tauc gap, between like materials": "an error in a change of 29%, against a bar of 9% and 24% for predicting no change"}}, "atoms_in_the_cell": {"As": 24, "Se": 66, "Sn": 10}, "density_g_per_cm3": 4.587, "youngs_modulus_gpa": 15.155, "mean_coordination": 2.46, "mean_bond_length_angstrom": 2.469, "formation_energy_ev_per_atom": -0.104, "static_dielectric_constant": 11.524, "refractive_index": 2.812, "tauc_gap_ev": 1.401, "bulk_modulus_gpa": 12.742, "shear_modulus_gpa": 5.821, "electronic_dielectric_constant": 7.586, "hse06_gap_between_levels_at_gamma_ev": 1.231, "failures": [], "structure_from_the_learned_potential": {"cubic_cell_side_angstrom": 14.303, "positions_angstrom": {"As": [[4.549, 2.134, 1.583], [6.214, 5.18, 8.782], [9.663, 8.269, 1.574], [11.285, 11.659, 7.713], [13.804, 6.372, 13.962], [8.204, 10.64, 3.249], [8.49, 2.457, 8.284], [14.256, 4.772, 4.65], [10.927, 10.234, 0.717], [14.125, 1.164, 5.976], [12.193, 6.452, 6.697], [2.883, 10.507, 5.507], [8.183, 14.101, 5.27], [3.754, 12.78, 8.231], [14.279, 12.936, 5.915], [4.466, 3.525, 6.382], [5.907, 4.143, 2.103], [0.347, 1.011, 2.372], [14.221, 9.561, 14.171], [6.534, 12.452, 14.19], [2.851, 8.182, 12.487], [11.788, 13.293, 10.908], [11.986, 7.571, 10.961], [11.054, 0.889, 2.118]], "Se": [[9.225, 11.027, 6.516], [14.084, 13.518, 11.41], [4.524, 13.172, 13.075], [3.13, 5.319, 5.509], [9.014, 0.216, 7.506], [14.091, 6.602, 11.551], [2.015, 8.521, 0.541], [9.351, 11.047, 12.065], [12.248, 2.686, 1.028], [12.88, 13.634, 2.471], [7.463, 0.315, 0.331], [10.913, 7.548, 13.153], [5.348, 0.135, 7.54], [0.816, 6.614, 3.275], [0.996, 4.523, 13.97], [12.007, 12.221, 5.516], [8.855, 6.846, 10.136], [9.846, 11.932, 2.07], [7.576, 3.874, 0.415], [11.171, 1.743, 4.336], [11.562, 10.88, 11.194], [9.764, 2.897, 11.982], [3.157, 14.025, 10.155], [12.337, 9.514, 8.146], [1.843, 10.032, 11.323], [1.026, 10.109, 3.97], [0.143, 5.509, 6.904], [4.28, 10.687, 1.873], [10.33, 2.086, 9.839], [7.439, 9.201, 1.446], [2.789, 2.972, 2.996], [13.308, 3.036, 11.404], [7.911, 6.501, 12.281], [10.862, 5.618, 10.132], [0.215, 12.393, 8.179], [5.74, 5.665, 11.75], [7.14, 1.84, 4.546], [9.997, 3.895, 7.026], [4.272, 3.739, 8.778], [1.109, 0.731, 0.11], [6.027, 13.092, 5.722], [5.085, 9.032, 12.706], [4.643, 9.004, 4.732], [1.989, 9.13, 7.248], [6.472, 1.549, 10.927], [0.608, 11.851, 0.045], [1.193, 2.684, 10.724], [8.012, 9.343, 7.599], [3.748, 2.556, 13.669], [5.278, 11.18, 9.275], [5.72, 12.518, 2.166], [6.518, 4.828, 6.355], [2.222, 14.014, 3.278], [2.029, 1.275, 6.853], [12.856, 9.32, 1.886], [12.004, 5.655, 4.433], [11.547, 5.445, 14.006], [8.994, 7.267, 7.02], [12.928, 1.563, 7.966], [5.252, 7.41, 8.808], [12.704, 8.681, 5.982], [4.67, 6.039, 1.259], [11.149, 13.834, 13.206], [9.829, 8.904, 3.914], [8.925, 5.379, 3.182], [8.267, 12.698, 10.857]], "Sn": [[0.801, 0.552, 9.148], [9.211, 3.362, 4.658], [13.158, 1.262, 13.282], [6.016, 3.276, 12.728], [1.922, 11.722, 2.212], [8.536, 0.617, 12.293], [3.878, 7.497, 6.66], [4.157, 11.156, 11.556], [2.311, 5.205, 1.777], [7.599, 7.212, 4.694]]}}, "structure_relaxed_by_dft": {"cubic_cell_side_angstrom": 14.37, "positions_angstrom": {"As": [[4.589, 2.332, 1.704], [6.278, 5.19, 8.922], [9.62, 8.3, 1.524], [11.267, 11.71, 7.574], [13.818, 6.443, 13.96], [8.229, 10.669, 3.292], [8.47, 2.45, 8.329], [0.173, 4.901, 4.796], [10.948, 10.287, 0.738], [0.04, 1.336, 5.849], [12.366, 6.468, 6.88], [2.971, 10.733, 5.949], [8.156, 14.152, 5.312], [4.042, 12.505, 8.405], [14.286, 12.802, 5.518], [4.548, 3.658, 6.408], [5.989, 4.358, 2.134], [0.281, 1.091, 2.133], [14.247, 9.632, 14.344], [6.544, 12.579, 14.353], [2.919, 8.214, 12.788], [11.8, 13.276, 10.885], [12.022, 7.549, 10.94], [11.055, 0.813, 2.184]], "Se": [[9.154, 11.121, 6.406], [14.134, 13.098, 11.052], [4.516, 13.276, 13.279], [3.372, 5.511, 5.411], [8.903, 0.17, 7.573], [14.127, 6.597, 11.529], [1.973, 8.667, 0.772], [9.223, 11.134, 12.168], [12.101, 2.716, 1.042], [12.956, 13.693, 2.34], [7.448, 0.394, 0.442], [10.991, 7.622, 13.164], [5.283, 0.027, 7.634], [0.811, 6.743, 3.316], [1.066, 4.69, 14.025], [12.012, 12.036, 5.323], [8.845, 6.871, 10.145], [9.843, 11.993, 2.033], [7.633, 3.983, 0.418], [11.285, 1.661, 4.392], [11.352, 10.902, 11.126], [9.881, 2.876, 12.03], [3.132, 13.744, 10.212], [12.175, 9.585, 8.211], [1.934, 9.971, 11.489], [0.863, 10.772, 4.27], [0.311, 5.652, 7.055], [4.158, 10.737, 1.803], [10.314, 1.994, 9.887], [7.43, 9.292, 1.445], [2.769, 3.191, 3.013], [13.322, 2.783, 11.174], [7.855, 6.607, 12.282], [10.824, 5.593, 10.195], [0.568, 12.147, 7.664], [5.7, 5.696, 11.782], [7.258, 1.872, 4.513], [10.132, 3.769, 7.123], [4.182, 3.963, 8.786], [0.934, 0.809, 14.201], [5.858, 13.34, 5.614], [5.111, 9.102, 12.996], [4.709, 9.321, 5.006], [2.082, 9.147, 7.463], [6.531, 1.629, 11.062], [0.514, 11.929, 0.019], [1.157, 2.353, 10.633], [8.125, 9.343, 7.561], [3.777, 2.67, 13.84], [5.555, 11.074, 9.644], [5.726, 12.447, 2.293], [6.708, 4.725, 6.496], [2.246, 14.295, 3.014], [2.104, 1.26, 6.856], [12.854, 9.425, 1.985], [12.215, 5.561, 4.645], [11.58, 5.506, 14.015], [9.144, 7.306, 6.971], [12.999, 1.034, 7.67], [5.506, 7.503, 8.842], [12.775, 8.696, 6.105], [4.731, 6.265, 1.298], [11.265, 13.814, 13.234], [9.838, 8.896, 3.861], [9.15, 5.362, 3.279], [8.161, 12.871, 11.059]], "Sn": [[0.817, 0.208, 9.058], [9.355, 3.328, 4.733], [12.969, 1.434, 13.34], [6.039, 3.351, 12.851], [1.924, 11.949, 2.131], [8.572, 0.657, 12.486], [4.016, 7.591, 6.772], [4.174, 11.214, 11.796], [2.355, 5.419, 1.769], [7.643, 7.112, 4.737]]}}, "run_times": ["melt and quench on a learned NEP in LAMMPS, and an anneal on PET-MAD-S 1.6, 6 runs (100 atoms): 1,323 to 1,416 s each on 4 vCPUs (AMD EPYC).", "r²SCAN+rVV10 relaxation in VASP, 6 runs (100 atoms): 397 to 1,847 s each on 16 vCPUs (AMD EPYC).", "r²SCAN response to a field in VASP, 4 runs (100 atoms): 1,654 to 3,135 s each on 16 vCPUs (AMD EPYC, Intel Xeon).", "r²SCAN+rVV10 force constants in VASP, 4 runs (100 atoms): 474 to 960 s each on 16 vCPUs (AMD EPYC).", "r²SCAN+rVV10 elastic constants in VASP, 6 runs (100 atoms): 665 to 1,890 s each on 16 vCPUs (AMD EPYC, Intel Xeon).", "HSE06 levels in VASP, 4 runs (100 atoms): 200 to 281 s each on 16 vCPUs (AMD EPYC, Intel Xeon).", "r²SCAN optical spectrum in VASP, 4 runs (100 atoms): 364 to 980 s each on 16 vCPUs (AMD EPYC, Intel Xeon)."]}